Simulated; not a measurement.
{"formula": "TlLuSiS4", "space_group": "P2_12_12_1", "property": "relaxed structure and formation energy", "method": {"name": "r²SCAN", "program": "our DFT code", "known_error": "On compounds other than oxides and halides in our tests, it missed measured formation enthalpies by 0.06 eV per atom and volumes by 1.6% on average. Its competing phases and elements may have used any of our builds. Put on one zero, their energies agreed within 0.13 meV per atom in nine of ten, but about one magnetic run in fifty ended in another state."}, "notes": ["A learned potential took the relaxation's first steps, and DFT finished it. No distortion of lower symmetry was looked for, except any that an order of spins or orbitals brings, so the crystal may be unstable against one.", "The values with spin–orbit coupling rest on a further run, with no atom moved. All the others leave it out. In our tests on six compounds, our DFT code and VASP differed by 0.01 eV per atom on average in the coupling's effect on the formation energy.", "The hull is built from a list of measured and predicted phases of these elements, in the same method. Most of those were relaxed by a learned potential and then loosely by DFT, which in a few left the potential's cell as it was.", "Without spin–orbit coupling, which lowers free atoms of Tl, Pb, Bi and Po, the cohesive energy is too high.", "A label such as S1 counts that element's sites, in the structure's order.", "Our list of phases has no other structure of this formula, so none was compared.", "The gap in r²SCAN is typically 20 to 30% too narrow, by our tests.", "With spin–orbit coupling a gap in r²SCAN is usually too narrow, so it needn't be nearer the real one than the gap without."], "caution": "Some of these results are doubtful; see the notes after them.", "structure": {"cell": {"a": 6.301, "b": 6.555, "c": 16.599}, "sites": [["Tl", "4a", 0.0441, 0.0028, 0.0359], ["Lu", "4a", 0.21, 0.9807, 0.7744], ["Si", "4a", 0.2094, 0.4806, 0.1645], ["S", "4a", 0.0564, 0.9808, 0.4118], ["S", "4a", 0.0656, 0.7534, 0.6426], ["S", "4a", 0.1009, 0.4204, 0.2834], ["S", "4a", 0.1019, 0.2521, 0.6532]], "relaxed_in": "r²SCAN", "before_relaxation": {"source": "a guess, made by putting other elements into another crystal's structure, and relaxing or resizing it with learned potentials", "space_group": "P2_12_12_1", "cell": {"a": 6.286, "b": 6.523, "c": 16.7}, "sites": [["Tl", "4a", 0.0298, 0.0014, 0.0346], ["Lu", "4a", 0.2087, 0.9804, 0.7742], ["Si", "4a", 0.2093, 0.4794, 0.1651], ["S", "4a", 0.0566, 0.9784, 0.411], ["S", "4a", 0.063, 0.7539, 0.6436], ["S", "4a", 0.1006, 0.4222, 0.2836], ["S", "4a", 0.1024, 0.2517, 0.6535]]}}, "values": {"formation_energy_eV_per_atom": -1.313, "energy_above_hull_meV_per_atom": 0, "cohesive_energy_eV_per_atom": 4.58, "band_gap_eV": 3.02, "gap_is_direct": false, "least_direct_gap_eV": 3.05, "density_g_per_cm3": 5.19, "volume_Å3_per_atom": 24.48, "magnetic_order": "none", "formation_energy_with_spin_orbit_eV_per_atom": -1.286, "band_gap_with_spin_orbit_eV": 2.81, "least_direct_gap_with_spin_orbit_eV": 2.83, "dimensions_of_bonding": 3, "is_polar": false, "nearest_neighbours_Å": {"Si–S": 2.1, "Lu–S": 2.72, "Tl–S": 3.18}, "neighbours": {"Tl": "8 S at 3.18 to 3.66 Å [1 more S at 4.31 Å]", "Lu": "7 S at 2.72 to 2.89 Å", "Si": "4 S (1 at 2.10, 1 at 2.12 and 2 at 2.13 Å) [SiS₄ tetrahedron, angles 102 to 115°]", "S1": "1 Si at 2.10 Å, 1 Lu at 2.73 Å and 3 Tl (1 at 3.25, 1 at 3.31 and 1 at 3.59 Å)", "S2 and S4": "1 Si at 2.12 to 2.13 Å, 2 Lu at 2.75 to 2.85 Å and 2 Tl at 3.40 to 3.66 Å", "S3": "1 Si at 2.13 Å, 2 Lu at 2.72 and 2.89 Å and 1 Tl at 3.18 Å"}, "shortest_distances_of_other_pairs_Å": {"Lu–Si": 3.32, "Tl–Si": 3.93}, "lowest_mixture_of_other_formulas": [{"formula": "Tl2Si2S5", "space_group": "C2/c", "share_of_atoms": 0.643, "formation_energy_eV_per_atom": -0.744, "structure_is_from": "OQMD"}, {"formula": "Lu2S3", "space_group": "Fddd", "share_of_atoms": 0.357, "formation_energy_eV_per_atom": -2.325, "structure_is_by_analogy": true}], "energy_above_that_mixture_meV_per_atom": -4}, "notes_on_the_results": {"notes": ["Through its 8 S, Tl shares faces with 2 Lu, edges with 4 Tl, 1 Lu and 3 Si, and corners with 2 Tl, 5 Lu and 2 Si. Through its 7 S, Lu shares faces with 2 Tl, edges with 1 Tl, 2 Lu and 3 Si, and corners with 5 Tl, 2 Lu and 1 Si. Through its 4 S, Si shares edges with 3 Tl and 3 Lu, and corners with 2 Tl and 1 Lu.", "The formation energy is relative to hcp Tl, hcp Lu (ferromagnetic in r²SCAN, unlike the real metal; the moments lower that metal by about 25 meV per Lu atom), diamond Si and orthorhombic S₈.", "The relaxed crystal is itself among the listed phases, one built by analogy with a form of CsTmSiS₄.", "No moments survive from a start with parallel spins.", "The band gap is indirect, from Γ to a point near k = (0, 0, 0.29). At their nearest, the two edges' k-points lie 0.11 Å⁻¹ apart. The least direct gap lies at a point near k = (0.08, 0, 0). Here k is in the reciprocal axes of the conventional cell.", "Its band edges weren't searched for again with spin–orbit coupling, so its gap with that may be too wide."]}, "run_times": {"relaxation_and_ground_state": ["The learned potential PET-MAD, first guess at the structure, which DFT may not use (28 atoms): 12 s on 4 vCPUs (AMD EPYC).", "Our DFT code, r²SCAN single point, 2 runs (28 atoms): 39 s (12 k-points) and 91 s (18 k-points, spin-polarised) on 4 vCPUs (Intel Xeon).", "Our DFT code, r²SCAN relaxation, 2 runs (28 atoms): 37 s (18 k-points, 8 steps) and 39 s (60 k-points, 2 steps) on 16 vCPUs (Intel Xeon).", "Our DFT code, r²SCAN single point with band energies, 3 runs (28 atoms, 18 k-points): from 24 s (bands at 36 k-points) to 27 s (bands at 14 k-points) on 16 vCPUs (Intel Xeon), summing to 75 s.", "Our DFT code, r²SCAN+SOC single point with band energies (28 atoms, 12 k-points, bands at 14 k-points): 65 s on 16 vCPUs (Intel Xeon).", "Together these used 67 vCPU-minutes."]}}